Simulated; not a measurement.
{"title": "A matched pair for the selective deposition of W: WF₆, with no inhibitor, on W(110) and on Si₃N₄", "precursor": "WF₆ [tungsten hexafluoride]", "co-reactant": "H₂ [hydrogen]", "series": ["Selective deposition: each precursor, with no inhibitor, on two surfaces. The first is bare W(110), and the second is amorphous Si₃N₄ with 4.3 NH₂ and 4.3 NH per nm²", "Selective deposition: WF₆ [tungsten hexafluoride], with no inhibitor, on two surfaces. The first is bare W(110), and the second is each member in turn"], "method": "Plane-wave PAW DFT, on periodic slabs. Learned potentials quenched any glass and proposed the poses and paths, and r²SCAN+rVV10 refined the lowest, so it gives the structures, bond lengths and charges. The other functionals' energies are single points on those structures, with hybrids only where the slab has a gap. A lower pose or path may exist, and only a few sorts of first reaction were searched.", "known_errors": "Such calculations failed our test of whether they predict a measured selectivity. A kinetic rule, which we fixed beforehand, turned their energies into a call of growth on one surface, on the other, or with no selectivity. It was right for 22 of 50 published cases (44%), where always saying “no selectivity” is right for 25. Of the 25 selective cases it got 6 and had 3 backwards, and it called 9 of the other 25 selective. Where all the functionals agreed it was right for 19 of 38. On 24 further cases it got 11, as does that same guess. This tests the slabs, the energies and that rule together, and says nothing of any one energy's accuracy. The simpler comparisons of rates that are given here weren't tested themselves, and neither they nor the methods' agreement should be read as a forecast of whether or where a film grows. Each surface is one small, ideal patch, which is taken to stay as it is. A rate is that of the most reactive site that was found, however scarce, so a face with few such sites can seem as reactive as one with many. Steps, grain boundaries, dirt, later reactions, the precursor's decomposition in the gas and the growth of nuclei are left out, so a ratio of first steps' rates isn't a film's selectivity. This method's transition states missed our check against measurements: r²SCAN+rVV10 put 18 of 19, mostly of small molecules on silicon and metals, lower against the gas than experiments do, and was off by 0.38 eV on average (76% of their mean size, or 3.7 decades in a rate at 250 °C), and rev-vdW-DF2 by 0.30 eV (59%). A second check judged r²SCAN+rVV10's mean errors by pass marks that we fixed beforehand. Its measurements are mostly of small molecules, and its desorptions mostly of weakly bound ones, near 200 K. The 55 free-energy barriers to desorption from metals were 22% off, mostly too high, which passes, but is no better than guessing one value for all (rev-vdW-DF2 was 30% off, mostly too low, and misses). Without Au and Ag r²SCAN+rVV10's error is 32%, which would miss. The 31 on bare oxides and graphite were 18% off, which passes (rev-vdW-DF2 was 29% off, and misses). The 20 prefactors of desorption were 1.5 decades off, mostly too high, which only just passes, but is no better than guessing one value for all. The 16 free-energy barriers to a first reaction on metals were 26% off, mostly too low, which misses (rev-vdW-DF2 was 26% off, mostly too low, and misses). The 14 free-energy barriers to a layer's decomposition on metals were 51% off, mostly too high, which misses, and is no better than guessing one value for all (rev-vdW-DF2 was 50% off, and misses). The worst was four times too high, in a perfect layer that left its fragments no free site, and 3 more layers gave no value. The 10 chances that a precursor reacts at a collision were 4.2 decades off, too high in 8, which misses, and is no better than guessing one value for all (rev-vdW-DF2 was 4.0 decades off, too high in 8, and misses). About half of those references are our estimates from the dose that saturates a face, whereas the calculation is for its best site. The 12 chances that H₂ or CH₄ reacts at a collision with a metal were 1.6 decades off, too high in 12, which passes (rev-vdW-DF2 was 1.0 decades off, too high in 10, and passes). The 43 full layers' densities were 27% off, which misses. On metals the outcome was right for 42 of 43 molecules that react on heating, and 18 of 27 that leave whole, which misses. Another 5 of its slowest cases hadn't ended. No rate was checked for a precursor of Mo, Ru or Hf, on a native oxide, or for any precursor on a layer. The Si₃N₄ slab isn't in its lowest form. The values here count from the slab as it was prepared, unless they say otherwise.", "definitions": "Energies are electronic ones, in eV, with no zero-point term. A binding energy, a top and a reaction energy count from the surface and the molecule apart, and are negative where they lie lower. A reaction's top is its highest saddle, or what stands in for one, and its products may lie higher still. Its barrier is that top above the whole molecule's bound state, as it's given. No barrier was searched between that state and the gas or a path's start, so the desorption barrier is taken as the binding's size. A reaction's values are those of the site where its path was followed, and its product may lie lower at another. A table of the fastest reaction's rates takes each method's own fastest at each temperature. A star marks what is bound to the surface, and ·H a molecule or ligand that has taken up a hydrogen.", "rates": {"about": "Rates are by transition-state theory, from each named method's energies on r²SCAN+rVV10's structures, with a value for each temperature. The spread is the range of the methods' logarithms. rev-vdW-DF2 and optB88-vdW are close kin, so their agreement shows little. Gases are ideal, with their translation, rigid rotation, symmetry number and spin. Calculated vibrations are r²SCAN+rVV10's harmonic ones, of the whole molecule and of the surface's light atoms that it engages. A small imaginary one counts as real, and any under 50 cm⁻¹ is raised to that. Estimated vibrations come from a rule of ours, which turns a gas's rigid motions into soft vibrations and is fitted to calculated ones, so their prefactors are only typical ones. On 919 calculated states, most of them outside that fit, it misses the free energy's thermal part by 12% on average (about 13-fold in a rate at 280 °C), and by far more with bulky ligands, so it's shifted to match a like calculated state where there is one. Every site is taken to cover 0.2 nm², to match the calculated one, to ignore its neighbours and to trap each molecule that strikes it while it's empty. Desorption follows from that by detailed balance. “At once” marks a constant over kT/h, about 10¹³ s⁻¹, where this theory fails and no spread is given. A reaction's rate is how fast an unreacted site is converted for good, if that were its only reaction. A product can fall back until its by-product leaves, or until a further step uses it up, which is assumed to take a second. Only the time that a site spends unreacted is counted, so a rate can exceed that step's. An H atom that splits off an arriving molecule on a metal is assumed not to return. The rate includes the wait for a molecule, so it can't exceed the collisions, and methods that all reach that limit may still differ on the barrier. Tunnelling, other conformers and a weakly bound molecule's free gliding are left out, so the spread isn't the whole error. These are single steps on an ideal face, and not rates of growth.", "celsius": [250, 400, 550], "pressures_Pa": {"precursor": 10, "co-reactant": 100}}, "surfaces": {"W(110)": {"is": "bare W(110)", "work_function_eV": {"r²SCAN+rVV10": 4.99}}, "Si₃N₄": {"is": "amorphous Si₃N₄ with 4.3 NH₂ and 4.3 NH per nm²", "note": "This is one patch of 1.2 nm² of one glass, whose sites differ from each other and from other patches'. Its top has tetrahedra that share an edge, which may be unusually reactive.", "slab's_band_edges_from_the_vacuum_eV": {"r²SCAN+rVV10": {"highest_filled": -4.53, "lowest_empty": -0.76}, "HSE06-D3(BJ)": {"highest_filled": -5.15, "lowest_empty": -0.75}}}}, "precursor_on_the_clean_surfaces": {"W(110)": {"cell": "1.13 nm², 64 atoms before the gas, 3×3 k-points and 570 eV", "doubts": ["Some of these results are doubtful; see the notes after them."], "whole_molecule": {"held_by": "3 bonds between its F and the face's W and 3 bonds between its W and the face's W", "shortest_distances_Å": {"its F to the face's W": 2.09, "its W to the face's W": 2.84}, "its_most_stretched_bond": "W–F, by 12%", "bader_charge_of_the_bound_molecule_e": -1.28, "binding_energy_eV": {"r²SCAN+rVV10": -2.19, "rev-vdW-DF2": -1.66, "optB88-vdW": -1.75, "spread": "0.53 eV (24%)"}, "vibrations": "calculated", "desorption": {"log10_prefactor_per_second_at_400_C": 16.7, "log10_rate_constant_per_second": {"r²SCAN+rVV10": [-3.2, 1.3, 4.1], "rev-vdW-DF2": [2.0, 5.3, 7.4], "optB88-vdW": [1.1, 4.6, 6.8], "spread": [5.2, 4.0, 3.3]}}}, "fastest_reaction_by_r²SCAN+rVV10_at_400_C": {"equation": "WF₆ → WF₅* + F* (one of its paths)", "sort": "scission of its W–F bond", "lengths_at_its_top_Å": {"W–F, parting": 2.1}, "bader_charge_of_the_gas's_atoms_at_its_end_e": -2.07, "barrier_eV": {"r²SCAN+rVV10": 0.09, "rev-vdW-DF2": 0.08, "optB88-vdW": 0.1, "spread": "0.02 eV"}, "top_eV": {"r²SCAN+rVV10": -2.1, "rev-vdW-DF2": -1.57, "optB88-vdW": -1.65, "spread": "0.53 eV (25%)"}, "vibrations": "calculated", "log10_prefactor_per_second_at_400_C": 12.3}, "other_reactions": [{"equation": "WF₆ → WF₅* + F* (one of its paths)", "r²SCAN+rVV10": {"top_eV": -0.51}, "notes_on_the_results": {"doubts": ["At 400 °C its product mostly falls back."]}}], "notes_on_the_results": {"doubts": ["The search for poses also met a reacted state (WF₆ → WF₄* + F* + F*) at about -4.1 eV in r²SCAN+rVV10, below the bound molecule and every product on the surface that is given. No path to it is given, so the molecule may be held more firmly than these values and rates suggest."]}}, "Si₃N₄": {"cell": "1.16 nm², 105 atoms before the gas, 1×1 k-points and 570 eV", "doubts": ["Some of these results are doubtful; see the notes after them."], "whole_molecule": {"held_by": "1 bond between its F and the face's Si, 2 bonds between its W and the face's N and 3 hydrogen bonds between its F and the face's H", "shortest_distances_Å": {"its F to the face's Si": 1.81, "its W to the face's N": 2.18, "its F to the face's H": 2.08}, "its_most_stretched_bond": "W–F, by 23%", "bader_charge_of_the_bound_molecule_e": -0.63, "binding_energy_eV": {"r²SCAN+rVV10": -1.37, "rev-vdW-DF2": -1.05, "optB88-vdW": -1.21, "HSE06-D3(BJ)": -1.27, "ωB97M-V": -1.33, "spread": "0.32 eV (23%)"}, "vibrations": "calculated", "desorption": {"log10_prefactor_per_second_at_400_C": 18.7, "log10_rate_constant_per_second": {"r²SCAN+rVV10": [7.1, 9.7, 11.3], "rev-vdW-DF2": [10.2, 12.1, "at once"], "optB88-vdW": [8.6, 10.9, 12.3], "HSE06-D3(BJ)": [8.1, 10.5, 12.0], "ωB97M-V": [7.4, 10.0, 11.6], "spread": [3.1, 2.4, null]}}}, "fastest_reaction_by_r²SCAN+rVV10_at_400_C": {"equation": "N–H* + WF₆ → N–WF₅* + HF", "doubts": ["Some of these results are doubtful; see the notes after them."], "sort": "exchange of its F with the face's N–H", "lengths_at_its_top_Å": {"N–H, parting": 3.68, "W–F, parting": 3.58, "W–N, forming": 1.92}, "barrier_eV": {"r²SCAN+rVV10": 0.93, "rev-vdW-DF2": 0.73, "optB88-vdW": 0.72, "HSE06-D3(BJ)": 0.63, "spread": "0.30 eV (32%)"}, "top_eV": {"r²SCAN+rVV10": -0.44, "rev-vdW-DF2": -0.32, "optB88-vdW": -0.49, "HSE06-D3(BJ)": -0.64, "spread": "0.32 eV (73%)"}, "reaction_energy_with_the_by_product_in_the_gas_eV": {"r²SCAN+rVV10": -0.14, "rev-vdW-DF2": -0.11, "optB88-vdW": -0.24, "HSE06-D3(BJ)": -0.44, "spread": "0.33 eV (236%)"}, "desorption_barrier_of_the_by_product_eV": {"r²SCAN+rVV10": 0.35, "rev-vdW-DF2": 0.28, "optB88-vdW": 0.32, "HSE06-D3(BJ)": 0.27, "spread": "0.08 eV (23%)"}, "vibrations": "calculated", "log10_prefactor_per_second_at_400_C": 15.9, "notes_on_the_results": {"doubts": ["Its saddle is very loose, or another motion's."]}}, "other_reactions": [{"equation": "WF₆ → WF₅* + F*, opening one of the face's Si–N bonds", "doubts": ["Some of these results are doubtful; see the notes after them."], "r²SCAN+rVV10": {"top_eV": -0.54}, "notes_on_the_results": {"doubts": ["At 400 °C its product mostly falls back.", "Its top has no imaginary vibration among the atoms that were moved, so it's very flat, or needs more of the face to move.", "One of its bonds parts where no saddle was located, so its saddle is that of another stage."]}}], "notes_on_the_results": {"doubts": ["The bound molecule has a bond far longer than in the gas (W–F, by 23%), so it's only loosely called whole."]}}}, "co_reactant_on_the_clean_surface": {"W(110)": {"cell": "1.13 nm², 64 atoms before the gas, 3×3 k-points and 510 eV", "doubts": ["Some of these results are doubtful; see the notes after them."], "whole_molecule": {"held_by": "2 bonds between its H and the face's W", "shortest_distances_Å": {"its H to the face's W": 1.87}, "its_most_stretched_bond": "H–H, by 21%", "bader_charge_of_the_bound_molecule_e": -0.18, "binding_energy_eV": {"r²SCAN+rVV10": -0.57, "rev-vdW-DF2": -0.42, "optB88-vdW": -0.35, "spread": "0.22 eV (39%)"}, "vibrations": "calculated", "desorption": {"log10_prefactor_per_second_at_400_C": 14.6, "log10_rate_constant_per_second": {"r²SCAN+rVV10": [9.7, 10.8, 11.5], "rev-vdW-DF2": [11.1, 11.9, 12.4], "optB88-vdW": [11.8, 12.5, 12.8], "spread": [2.1, 1.7, 1.3]}}}, "fastest_reaction_by_r²SCAN+rVV10_at_400_C": {"equation": "H₂ → H* + H*", "doubts": ["Some of these results are doubtful; see the notes after them."], "sort": "scission of its H–H bond", "lengths_at_its_top_Å": {"H–H, parting": 1.04}, "bader_charge_of_the_gas's_atoms_at_its_end_e": -0.98, "barrier_eV": {"r²SCAN+rVV10": 0.03, "rev-vdW-DF2": 0.04, "optB88-vdW": 0.05, "spread": "0.02 eV"}, "top_eV": {"r²SCAN+rVV10": -0.55, "rev-vdW-DF2": -0.38, "optB88-vdW": -0.3, "spread": "0.25 eV (45%)"}, "reaction_energy_eV": {"r²SCAN+rVV10": -1.77, "rev-vdW-DF2": -1.44, "optB88-vdW": -1.34, "spread": "0.43 eV (24%)"}, "vibrations": "calculated", "log10_prefactor_per_second_at_400_C": 13.0, "notes_on_the_results": {"doubts": ["By r²SCAN+rVV10 at 400 °C its H could return within a second, so its rate holds only if that H is carried off."]}}, "log10_rate_of_the_fastest_reaction_per_site_per_second": {"r²SCAN+rVV10": [6.2, 6.2, 6.1], "rev-vdW-DF2": [6.2, 6.1, 6.0], "optB88-vdW": [6.2, 6.0, 5.8], "spread": [0.0, 0.2, 0.3]}, "notes_on_the_results": {"doubts": ["The bound molecule has a bond far longer than in the gas (H–H, by 21%), so it's only loosely called whole."]}}}, "co_reactant_on_what_the_precursor_leaves_at_250_C": {"Si₃N₄": {"the_fragment": "It's the product of N–H* + WF₆ → N–WF₅* + HF. The fragment is taken as given. By r²SCAN+rVV10 at 250 °C and 10 Pa it forms at 10^4.0 s⁻¹ for each site. That first reaction has doubts of its own. An atom that is called the face's may be the fragment's.", "cell": "1.16 nm², 110 atoms before the gas, 1×1 k-points and 570 eV", "whole_molecule": {"held_by": "no bond or hydrogen bond, going by distances", "shortest_distances_Å": {"its H to the face's N": 2.91}, "bader_charge_of_the_bound_molecule_e": 0.0, "binding_energy_eV": {"r²SCAN+rVV10": -0.09, "rev-vdW-DF2": -0.08, "optB88-vdW": -0.12, "HSE06-D3(BJ)": -0.11, "spread": "0.04 eV"}, "vibrations": "calculated", "desorption": {"log10_prefactor_per_second_at_400_C": 12.7, "log10_rate_constant_per_second": {"r²SCAN+rVV10": [12.9, 12.9, 12.8], "rev-vdW-DF2": [13.0, 12.9, 12.9], "optB88-vdW": [12.7, 12.7, 12.7], "HSE06-D3(BJ)": [12.8, 12.8, 12.7], "spread": [0.3, 0.2, 0.2]}}}, "fastest_reaction_by_r²SCAN+rVV10_at_400_C": {"equation": "WF₅* + H₂ → WHF₄* + HF", "doubts": ["Some of these results are doubtful; see the notes after them."], "sort": "transfer of its hydrogen to the fragment's F", "lengths_at_its_top_Å": {"H–H, parting": 3.54, "W–F, parting": 4.34, "W–H, forming": 1.7}, "barrier_eV": {"r²SCAN+rVV10": 1.23, "rev-vdW-DF2": 1.23, "optB88-vdW": 1.29, "HSE06-D3(BJ)": 0.99, "spread": "0.30 eV (24%)"}, "top_eV": {"r²SCAN+rVV10": 1.13, "rev-vdW-DF2": 1.15, "optB88-vdW": 1.17, "HSE06-D3(BJ)": 0.88, "spread": "0.29 eV (26%)"}, "reaction_energy_with_the_by_product_in_the_gas_eV": {"r²SCAN+rVV10": 1.53, "rev-vdW-DF2": 1.49, "optB88-vdW": 1.55, "HSE06-D3(BJ)": 1.23, "spread": "0.32 eV (21%)"}, "the_same_with_the_product_settled_to_a_lower_form_which_the_rates_do_not_use_eV": {"r²SCAN+rVV10": 1.19, "rev-vdW-DF2": 1.16, "optB88-vdW": 1.27, "HSE06-D3(BJ)": 0.96, "spread": "0.31 eV (26%)"}, "desorption_barrier_of_the_by_product_eV": {"r²SCAN+rVV10": 0.67, "rev-vdW-DF2": 0.63, "optB88-vdW": 0.66, "HSE06-D3(BJ)": 0.62, "spread": "0.05 eV (7%)"}, "vibrations": "calculated", "log10_prefactor_per_second_at_400_C": 11.8, "notes_on_the_results": {"doubts": ["Its rate has the by-product leave before the product takes its settled form. If the two go together, the reaction may last more readily than its rate says, by up to 1.7 decades in r²SCAN+rVV10 at 250 °C."]}}, "log10_rate_of_the_fastest_reaction_per_site_per_second": {"r²SCAN+rVV10": [-9.0, -5.6, -3.5], "rev-vdW-DF2": [-8.6, -5.3, -3.3], "optB88-vdW": [-9.2, -5.8, -3.7], "HSE06-D3(BJ)": [-6.1, -3.4, -1.7], "spread": [3.1, 2.4, 2.0]}}}, "comparison": {"about": "These are calculated steps on ideal slabs, and no forecast of whether or where a film grows, even where the methods agree. A rule that we built on such steps called 22 of 50 published cases of selective deposition rightly (44%), where always saying “no selectivity” gets 25. What follows comes from the same states as the rates above. The precursor's uptake is how often an empty site gains it for at least a second. Where the bound molecule stays that long, every collision is assumed to count, less any that a calculated saddle before that state turns back. Otherwise it's the collisions times the chance of its likeliest reaction that leaves its central atom there. It has a range where a product can fall back or carry that atom off, or where the whole molecule, if it ignored its neighbours, would fill most sites but leaves within a second, as the further step that uses that state up takes a second or no time. Where r²SCAN+rVV10 has a by-product leave within that second, its calculated exit is the further step, and gives no range.", "log10_of_the_precursor's_uptake_on_W(110)_over_that_on_Si₃N₄": {"r²SCAN+rVV10": [0.2, 0.5, 0.8], "rev-vdW-DF2": [0.7, 1.2, 1.4], "optB88-vdW": [0.0, 0.3, 0.5], "spread": [0.7, 0.9, 0.9]}, "at_400_C": "By r²SCAN+rVV10, on W(110) the precursor is taken up by reacting (WF₆ → WF₅* + F* (one of its paths)), at about 10^4 s⁻¹. On Si₃N₄ the precursor is taken up by reacting (N–H* + WF₆ → N–WF₅* + HF), at about 10^4 s⁻¹. Its calculated uptake is within tenfold on the two by r²SCAN+rVV10 and optB88-vdW, but at least tenfold faster on W(110) by rev-vdW-DF2. It's over 1 s⁻¹ on both by all 3 methods."}, "run_times": {"about": "Measured hours of all the calculations that this pair draws on, most of which other records share. A card is a GPU.", "programs": ["dft", "dft", "PET-MAD-S 1.6.0", "simple-dftd3 1.7"], "r²SCAN+rVV10": {"core_hours": 845.46}, "rev-vdW-DF2": {"core_hours": 53.01}, "optB88-vdW": {"core_hours": 51.3}, "HSE06-D3(BJ)": {"core_hours": 11.42, "card_hours": 0.02}, "ωB97M-V": {"core_hours": 13.28, "card_hours": 0.01}, "searches, and other runs": {"core_hours": 187.66, "card_hours": 0.09}}}